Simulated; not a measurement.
{"formula": "Zn3WN4", "space_group": "Pmn2_1", "property": "point defect", "of": {"defect": "Mn on Zn's site", "site": ["Zn", "4b", 0.2487, 0.3324, 0.4993]}, "method": {"name": "r²SCAN supercell at one k-point, searched from several starting structures in PBEsol, relaxed in VASP, given its energies by single points in our DFT code, corrected for its size, and set against HSE06's band edges", "program": "VASP 6.6.1 for the supercells' structures, with our DFT code for their energies, our DFT code for the band edges and the permittivity, and pydefect 0.10.1 for the correction", "known_error": "Twenty-nine levels of Ti to Cu, nearly all in tetrahedral semiconductors, were 0.2 eV from measured ones on average, but both in gaps of over 3.5 eV were 0.8 too high; formation energies were 0.5 eV off for Schottky and Frenkel pairs, nearly all in halides, and a like calculation of neutral oxygen vacancies was 0.8 eV off. All those tests but the oxygen vacancies' had VASP's energies for the supercells, and not our DFT code's. The cells weren't relaxed again in our DFT code, which would usually change the energies only slightly. A capture's relaxation and emission peak are more sensitive to that."}, "notes": ["Where Mn has a partly filled d or f shell, its levels are less sure, since r²SCAN misplaces such a shell.", "The remaining notes are on the crystal's structure and ground state.", "The gap in r²SCAN is typically 20 to 30% too narrow, by our tests."], "caution": "Some of these results are doubtful; see the notes after them.", "values": {"host_band_gap_eV": 3.84, "stable_charges": [3, 2, 1, 0, -1], "transition_levels": [{"charges": "+3/+2", "above_valence_band_eV": 0.32, "below_conduction_band_eV": 3.52}, {"charges": "+2/+1", "above_valence_band_eV": 0.65, "below_conduction_band_eV": 3.19}, {"charges": "+1/0", "above_valence_band_eV": 1.01, "below_conduction_band_eV": 2.84}, {"charges": "0/-1", "above_valence_band_eV": 3.74, "below_conduction_band_eV": 0.1}], "formation_energy_with_fermi_level_at_valence_band_top_eV": {"+3": -1.64, "+2": -1.31, "+1": -0.66, "0": 0.34, "-1": 4.09, "-2": 8.24, "-3": 12.64}, "formation_energy_with_fermi_level_in_mid_gap_eV": 0.34, "growth_for_these_energies": {"chemical_potentials_from_elements_at_0_K_eV": {"Mn": -0.72, "Zn": 0.0}, "in_equilibrium_with": ["elemental Zn", "solid W₂N₃ from the Materials Project", "solid MnWN₂ from our own calculations"]}, "unpaired_electrons": {"+3": 2, "+2": 3, "+1": 4, "0": 5, "-1": 4}, "capture_of_a_carrier": {"charge_before": 1, "captures": "electron", "zero_phonon_line_eV": 2.84, "relaxation_energy_eV": 0.52, "mean_phonon_energy_meV": 74, "huang_rhys_factor": null, "classical_barrier_to_nonradiative_capture_eV": null, "emission_peak_if_radiative_eV": 2.32, "emission_width_at_300_K_eV": 0.49}}, "structure": {"cell": {"a": 6.514, "b": 5.634, "c": 5.309}, "sites": [["Zn", "2a", 0, 0.1676, 0], ["Zn", "4b", 0.2487, 0.3324, 0.4993], ["W", "2a", 0, 0.83, 0.5], ["N", "2a", 0, 0.1433, 0.6163], ["N", "2a", 0, 0.8292, 0.1498], ["N", "4b", 0.2366, 0.6735, 0.6159]], "relaxed_in": "r²SCAN", "starting_structure": "a calculated one from the Materials Project"}, "ground_state": {"method": "r²SCAN", "program": "our DFT code", "energy_above_hull_meV_per_atom": 0, "magnetic_order": "none"}, "notes_on_the_results": {"notes": ["Charges from +3 to −3 were calculated, in a supercell of 64 atoms whose images lie 10.1 Å apart. There, at one mean-value k-point, away from Γ, VASP relaxed 42 defect structures with PBEsol, and then, with r²SCAN, the best at each charge that the defect held. A relaxation stops, often at its first step in the second functional, once it is predicted to gain under 4 meV more in the first or 8 meV in the second, and that gain is counted. One that runs out of steps may have up to 50 meV left. The size correction (after Kumagai and Oba) uses a static permittivity of 11.4 to 13.6 by axis. Of two sites it is on the one that is lowest at a charge of +3, by 0.07 eV in PBEsol. Its other charges were started only there, and on another site its levels may differ.", "Aligned by the mean electrostatic potential, HSE06's valence-band top lies 0.57 eV below r²SCAN's, and its conduction-band bottom 0.25 eV above r²SCAN's, whose gap is 3.02 eV with the supercell's settings. These values leave out spin–orbit coupling, which hardly changes the ground state's gap. Unless it is said below, a deep level stays put while those edges move, so its depth changes by that edge's shift.", "The formation energies and levels are from single points in our DFT code with r²SCAN, at the same k-point, on the structures that VASP relaxed: the perfect cell's and the defect's at charges of +3, +2, +1, 0, −1, −2 and −3. The elements' energies are our DFT code's too, as the chemical potentials are. The structures, the spins, the orbitals that decide which states count and the relaxation that follows a capture are VASP's. So are r²SCAN's own gap and band edges above.", "At a charge of +3, with two unpaired electrons and 85% of the atoms' spin on one Mn, it has 4 N at 1.82 Å, where Zn had 4 N at 2.03 Å. At a charge of +2, with three unpaired electrons and 86% of the atoms' spin on one Mn, it has 4 N at 1.88 to 1.90 Å, where Zn had 4 N at 2.03 Å. At a charge of +1, with four unpaired electrons and 89% of the atoms' spin on one Mn, it has 4 N at 1.95 to 2.01 Å, where Zn had 4 N at 2.03 Å. At a charge of 0, with five unpaired electrons and 91% of the atoms' spin on one Mn, it has 4 N at 2.06 Å, where Zn had 4 N at 2.03 Å. At a charge of −1, with four unpaired electrons and 89% of the atoms' spin on one Mn, it has 4 N at 1.99 to 2.15 Å, where Zn had 4 N at 2.03 Å.", "By these energies the crystal can't form from N₂ at 1000 K and 1 bar (−1.03 eV for N), so the growth that needs the least of that gas is taken, whether or not it is the best.", "At a charge of +1 the defect can capture an electron from the conduction-band bottom, which frees 2.84 eV. The atoms then move, by 1.4 amu^½ Å in mass-weighted distance, and give 0.52 eV to phonons, so the emission peaks at 2.32 eV. Of that relaxation, 0.15 eV is the correction for the cell's size, mostly for the ions' polarisation beyond it. The motion and its forces are only those within the cell. By the forces that set off that motion, the phonons' mean energy is 74 meV. That makes the band 0.46 eV wide at half its height in the cold, and 0.49 eV at 300 K. The classical barrier to capture and the Huang–Rhys factor are too sensitive to the small forces that were left on the initial structure to be given. Any error in HSE06's gap passes into these energies. Stiff modes rule the phonons' mean energy, so a Huang–Rhys factor made from it would be a lower bound. This isn't the light of a transition within Mn's own d or f shells, which wasn't calculated. In our tests in GaN, this method's emission peaks were 0.15 to 0.9 eV too low.", "With the Fermi level less than 0.66 eV above the valence-band top its energy is below zero, so it would form until it had pushed the Fermi level back.", "At a charge of −2 and −3, where it isn't stable, the last carriers may be the band's own, which only so small a cell holds near the defect. The size correction reaches 1.6 eV, so the energy at a charge of +3 is less sure. The level (+3/+2) lies inside r²SCAN's own valence band, and would leave the gap if it moved with that edge to HSE06's. The level (0/−1) lies inside r²SCAN's own conduction band, and would leave the gap if it moved with that edge to HSE06's. The level (0/−1) lies so near the conduction-band bottom that the charge −1 may not be stable. Only the nearest neighbours are listed, so longer bonds may be left out. HSE06 often makes so wide a gap too narrow, by a few tenths of an eV or, in the widest, by over 2 eV, so levels may lie further from one edge or both than is given, and one just inside the true gap may be missed. The edges' error also passes into the formation energies of charged states, and of those with a shallow or localised carrier."]}, "run_times": {"this_property": ["Our DFT code, r²SCAN single point, 9 runs: from 11 s (16 atoms, 48 k-points) to 52 s (64 atoms, 1 k-point) on 4 vCPUs, summing to 5.6 min.", "Our DFT code, HSE06 single point with band energies (16 atoms, 54 k-points, bands at 6 k-points): 1.8 min on 16 vCPUs (AMD EPYC).", "Our DFT code, r²SCAN single point with band energies (16 atoms, 108 k-points, bands at 4 k-points): 21 s on 4 vCPUs (AMD EPYC).", "Our DFT code, r²SCAN DFPT Γ-point phonons, permittivity and Born charges with their ground state (16 atoms, 48 k-points, further k-points of its own for the field's response): 45 s on 16 vCPUs (AMD EPYC).", "pydefect, finite-size charge corrections, 44 runs: 2 to 4 s each on 4 vCPUs, summing to 2.0 min.", "Its runs, timed or not, include those on the perfect crystal, and any on an element, but not those behind its hull of competing phases."]}}